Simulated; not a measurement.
{"formula": "KFe(HPO3)2", "space_group": "P6_3mc", "property": "relaxed structure and formation energy", "method": {"name": "r²SCAN+U (U = 2.5 eV on Fe)", "program": "dft", "known_error": "On oxides and halides with a U in our tests, it missed measured formation enthalpies by 0.03 eV per atom and volumes by 1% on average. Its competing phases and elements may have used any of our builds. Put on one zero, their energies agreed within 0.13 meV per atom in nine of ten, but about one magnetic run in fifty ended in another state."}, "notes": ["A learned potential took the relaxation's first steps, and DFT finished it. No distortion of lower symmetry was looked for, except any that an order of spins or orbitals brings, so the crystal may be unstable against one.", "The hull is built from a list of measured and predicted phases of these elements, in the same method. Most of those were relaxed by a learned potential and then loosely by DFT, which in a few left the potential's cell as it was.", "The energies of the metals with a U, and of O₂, F₂ and Cl₂, each have a shift that is fitted to measured formation enthalpies.", "A label such as H1 counts that element's sites, in the structure's order.", "The formation energy is relative to bcc K, Fe's fitted energy, H₂ molecules, black P (measured enthalpies usually start from red P or else from white P, which lies higher) and O₂'s fitted energy.", "Our list of phases has no other structure of this formula, so none was compared.", "Its gap is called direct or indirect in the zone of the magnetic cell, which is twice as large as the crystal's primitive cell and folds its bands.", "In our tests on oxides, the gap in r²SCAN with a U missed measured ones by 0.5 eV on average, and was about as often too wide as too narrow.", "r²SCAN+U can choose the wrong magnetic order, or give one to a crystal that really has none."], "values": {"formation_energy_eV_per_atom": -1.916, "energy_above_hull_meV_per_atom": 34, "band_gap_eV": 2.6, "gap_is_direct": true, "least_direct_gap_eV": 2.6, "density_g_per_cm3": 2.81, "volume_Å3_per_atom": 12.57, "magnetic_order": "antiferromagnetic", "kind_of_order_is_decided_in_this_method": true, "net_moment_μB_per_formula_unit": 0.0, "dimensions_of_bonding": 3, "is_polar": true, "nearest_neighbours_Å": {"H–P": 1.39, "P–O": 1.52, "Fe–O": 2.0, "K–O": 2.91}, "neighbours": {"K": "9 O (3 at 2.91 and 6 at 2.97 Å) and 3 H at 3.15 Å", "Fe": "6 O (3 at 2.00 and 3 at 2.02 Å) [FeO₆ octahedron]", "H1": "1 P at 1.39 Å", "H2": "1 P at 1.39 Å and 3 K at 3.15 Å", "P1 and P2": "1 H at 1.39 Å and 3 O at 1.52 to 1.53 Å", "O1": "1 P at 1.53 Å, 1 Fe at 2.02 Å (P–O–Fe 125°) and 2 K at 2.97 Å", "O2": "1 P at 1.52 Å, 1 Fe at 2.00 Å (P–O–Fe 159°) and 1 K at 2.91 Å"}, "shortest_distances_of_other_pairs_Å": {"K–Fe": 3.61}, "lowest_mixture_of_other_formulas": [{"formula": "K2Fe3(P2O7)2·2H2O", "space_group": "P2_1/c", "share_of_atoms": 0.659, "formation_energy_eV_per_atom": -2.096, "structure_is_from": "the Materials Project"}, {"formula": "K2FeP2O7", "space_group": "P-42_1m", "share_of_atoms": 0.182, "formation_energy_eV_per_atom": -2.431, "structure_is_from": "OQMD"}, {"formula": "PH3", "space_group": "Pnma", "share_of_atoms": 0.079, "formation_energy_eV_per_atom": -0.032, "structure_is_from": "our own calculations"}, {"formula": "KH2PO4", "space_group": "Fdd2", "share_of_atoms": 0.061, "formation_energy_eV_per_atom": -2.038, "structure_is_from": "the Materials Project"}, {"formula": "P15H", "space_group": "P-1", "share_of_atoms": 0.019, "formation_energy_eV_per_atom": -0.017, "structure_is_by_analogy": true}], "energy_above_that_mixture_meV_per_atom": 34}, "structure": {"cell": {"a": 5.342, "c": 12.21}, "sites": [["K", "2b", "1/3", "2/3", 0], ["Fe", "2b", "1/3", "2/3", 0.296], ["H", "2a", 0, 0, 0.2399], ["H", "2b", "1/3", "2/3", 0.5515], ["P", "2a", 0, 0, 0.3537], ["P", "2b", "1/3", "2/3", 0.6657], ["O", "6c", 0.1572, 0.8428, 0.3937], ["O", "6c", 0.4921, 0.5079, 0.6987]], "relaxed_in": "r²SCAN+U (U = 2.5 eV on Fe)", "before_relaxation": {"source": "a calculated one from the Materials Cloud three-dimensional crystals database, as copied in the data set Massive Atomic Diversity", "space_group": "P6_3mc", "cell": {"a": 5.349, "c": 12.148}, "sites": [["K", "2b", "1/3", "2/3", 0], ["Fe", "2b", "1/3", "2/3", 0.2963], ["H", "2a", 0, 0, 0.2386], ["H", "2b", "1/3", "2/3", 0.5487], ["P", "2a", 0, 0, 0.3545], ["P", "2b", "1/3", "2/3", 0.6649], ["O", "6c", 0.1583, 0.8417, 0.3954], ["O", "6c", 0.4932, 0.5068, 0.6988]]}}, "notes_on_the_results": {"notes": ["Through its 6 O, Fe shares corners with 6 P. Through its 1 H and 3 O, each P shares corners with 3 Fe. That count leaves out K.", "Occupations of the d shells' natural orbitals, out of 1 for each spin, with U = 2.5 eV on Fe: Fe, majority 1.00 × 3, 0.99 × 2 and minority 0.21 × 2, 0.09 × 2, 0.07."]}, "run_times": {"relaxation_and_ground_state": ["The learned potential PET-OMat, first guess at the structure, which DFT may not use (24 atoms): 9 s on 4 vCPUs (Intel Xeon).", "r²SCAN+U single point, 5 runs (24 atoms, spin-polarised): from 21 s (50 k-points) to 25 s (72 k-points, light settings) on 4 vCPUs (AMD EPYC), summing to 1.9 min.", "r²SCAN+U single point, 7 runs (spin-polarised): from 11 s (48 atoms, 25 k-points, light settings) to 74 s (48 atoms, 72 k-points) on 16 vCPUs, summing to 3.2 min.", "r²SCAN+U relaxation (24 atoms, 50 k-points, spin-polarised, 6 steps): 22 s on 16 vCPUs (AMD EPYC).", "r²SCAN+U single point (24 atoms, 50 k-points, light settings): 16 s on 4 vCPUs (AMD EPYC).", "r²SCAN+U single point with band energies, 2 runs (48 atoms, 72 k-points, spin-polarised): 51 s (bands at 4 k-points) and 96 s (bands at 42 k-points) on 16 vCPUs (AMD EPYC).", "Together these used 1.8 vCPU-hours."]}}